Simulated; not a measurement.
{"formula": "MoFe4Ru", "space_group": "F-43m", "property": "band gap", "method": {"name": "HSE06, without phonons or spin–orbit coupling", "program": "dft", "known_error": "In our tests HSE06 closed several narrow gaps, of up to 0.3 eV, and an optical one of 0.75 eV. A zero can also be false where the real crystal has a lower symmetry."}, "notes": ["The remaining notes are on the crystal's structure and ground state.", "r²SCAN puts the magnetic metals Cr, Fe and Co too low in energy beside many of their compounds, so one that has been made can seem unstable, most of all where that element is among its competing phases.", "r²SCAN can give a metal moments that are too large, or that the real one lacks, and can choose the wrong order."], "caution": "The crystal's structure or ground state is in some doubt; see the notes after the results.", "structure": {"cell": {"a": 6.713}, "sites": [["Mo", "4a", 0, 0, 0], ["Fe", "16e", 0.625, 0.625, 0.625], ["Ru", "4c", 0.25, 0.25, 0.25]], "relaxed_in": "r²SCAN", "starting_structure": "a calculated one from the Alexandria database"}, "values": {"band_gap_eV": 0.0}, "ground_state": {"method": "r²SCAN", "program": "dft", "energy_above_hull_meV_per_atom": 150, "band_gap_eV": 0.0, "magnetic_order": "ferrimagnetic"}, "notes_on_the_results": {"notes": ["Neither spin has a gap at the Fermi level in HSE06.", "The remaining notes are on the crystal's structure and ground state.", "The ground state leaves out spin–orbit coupling, which is strong on Ru, and can change or remove the moments, and with them the order and any gap."]}, "run_times": {"this_property": ["HSE06 single point with band energies (6 atoms, 6×6×6 k-mesh, bands at 8 k-points, spin-polarised): 40 s on 16 vCPUs (AMD EPYC).", "HSE06 single point (6 atoms, 6×6×6 k-mesh, spin-polarised): 23 s on 16 vCPUs (AMD EPYC).", "Together these used 17 vCPU-minutes."]}}